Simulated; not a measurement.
{"formula": "Ag3PdF7", "space_group": "Cm", "property": "band gap under pressure", "method": {"name": "r²SCAN, from cells of slightly less and more volume with the shape and atoms relaxed, at 0 K", "program": "dft", "known_error": "In our tests of r²SCAN on nine mostly stiff crystals without moments, the gap's dE/d ln V was on average 1.0 eV from the measured one and its dE/dP 7 meV per GPa, though a soft crystal's error per GPa can be many times that."}, "notes": ["The remaining notes are on the crystal's structure and ground state.", "r²SCAN puts Cu's and Ag's filled d levels too high, so such a compound's gap is typically 1 to 2 eV too narrow, and can close."], "caution": "Some of these results are doubtful; see the notes after them.", "structure": {"cell": {"a": 7.78, "b": 7.771, "c": 5.798, "beta": 118.3}, "sites": [["Ag", "2a", 0, 0, 0], ["Ag", "4b", 0.0012, 0.2366, 0.406], ["Pd", "2a", 0.4944, 0, -0.0852], ["F", "2a", 0.3564, 0, 0.1218], ["F", "2a", 0.6437, 0, 0.7268], ["F", "2a", 0.98, 0, 0.602], ["F", "4b", 0.1586, 0.3161, 0.1444], ["F", "4b", 0.3318, 0.1788, 0.6825]], "relaxed_in": "r²SCAN", "starting_structure": "a calculated one from the Alexandria database"}, "values": {"gap_slope_with_pressure_meV_per_GPa": -17.6, "gap_slope_with_log_volume_eV": 0.89, "least_direct_gap_slope_with_log_volume_eV": 0.65, "hydrostatic_bulk_modulus_GPa": 50.7}, "ground_state": {"method": "r²SCAN", "program": "dft", "energy_above_hull_meV_per_atom": 29, "band_gap_eV": 0.83, "magnetic_order": "none"}, "notes_on_the_results": {"notes": ["With 2% less and more volume (steps of 0.02 in ln V), and the shape and atoms relaxed, the pressure changes by +1.09 and −0.94 GPa, which is a bulk modulus of 50.7 GPa. Each 1% of volume changes a by 0.44%, b by 0.23% and c by 0.50%, and the angles too.", "The r²SCAN gap changes by −19 meV when squeezed and by +16 meV when stretched, so dE/d ln V is 0.89 eV and dE/dP is −17.6 meV per GPa.", "The least direct gap changes by −14 meV when squeezed and by +12 meV when stretched, so its dE/d ln V is 0.65 eV and its dE/dP is −12.9 meV per GPa.", "A slope of under 1 eV in the volume is within the method's error, so even its sign is unsure.", "The remaining notes are on the crystal's structure and ground state.", "The crystal's relaxation moved far from the starting structure."]}, "run_times": {"this_property": ["r²SCAN relaxation in a fixed cell, 9 runs (11 atoms, 240 k-points): from 13 s to 24 s (both of those: 4 steps) on 16 vCPUs (AMD EPYC), summing to 2.9 min.", "r²SCAN single point with band energies, 3 runs (11 atoms, 144 k-points): from 20 s (bands at 70 k-points) to 30 s (bands at 77 k-points) on 4 vCPUs (AMD EPYC), summing to 78 s.", "Together these used 52 vCPU-minutes."]}}